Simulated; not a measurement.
{"material": "amorphous SiO₂/largely crystalline HfO₂ with an oxide layer of 50% V and 50% Y", "family": "dipole layers between amorphous silica and largely crystalline hafnia", "design": {"dopant": "V", "codopant": "Y", "share": 50}, "added_cations_1e14_per_cm2": {"V": 3.63, "Y": 3.63}, "method": "Learned potentials made this structure. NEP89 quenched the two films, and PET-MAD relaxed them, and then, with every mass set to 25 u, melted the middle of the stack at 5000 K, held it at 3200 K for 4.5 ps, cooled it to 1400 K in 9 ps and then to 100 K, and relaxed it. r²SCAN at 500 eV (PAW, Γ point, dipole correction) then relaxed it for up to 12 steps, towards 0.12 eV/Å. Atoms tagged 0 stayed where the potentials put them, and those tagged 2 moved as one body. The undoped stacks' and crystalline oxides' values were calculated beforehand in the DFT code, with the same PAW files. A threshold shift is the vacuum step of a blank, which is the same stack with a layer of HfO₂, less this stack's.", "check_against_measurements": "This method missed its check: for six elements, differences between mean shifts were 0.32 V off, where 0.25 was allowed and predicting no change gives 0.44. That supports a large change's direction, and not its size. The other quantities are unchecked. No measured shift was compared for V. Measured with Y alone, in other stacks: −0.14 V for 0.1 nm of its oxide, and −0.22 V for 0.7 nm (Zheng et al., IEEE Transactions on Electron Devices, 2022).", "limits": "There is no silicon channel, gate metal or fixed charge, and the layer was put at the interface by hand. The potentials have no explicit long-range electrostatics. PET-MAD's energies favour large dipoles more than r²SCAN's do, so it probably exaggerates differences between layers. The slab's free faces can set its gap. The melt's height is fixed by an assumed volume for each oxide, which the added thickness mostly repeats.", "note": "This is one small glass. Its step scatters from glass to glass by 0.6 to 1.2 V, depending on the layer, so only the mean of many is a prediction. A state's shares are as the DFT code divides it among the atoms, and another division would give other shares.", "zero_of_the_shifts": "The blank only adds HfO₂ to HfO₂, which should shift nothing, yet its vacuum step lies 0.26 ± 0.05 V from that of the stack with no layer, for an unknown cause. So the zero of these shifts is unsure by about that much, and those from the blank were mostly more negative than the measured ones. This layer's mean shift is negative from the blank and positive from the stack with no layer, so the calculation doesn't show which way it moves a threshold.", "threshold_shift_of_all_cells_V": {"mean": -0.261, "standard_error": 0.068, "cells": 127, "mean_from_the_stack_with_no_layer": 0.007}, "r2SCAN": {"vacuum_step_hafnia_less_silica_eV": -2.348, "slab_gap_eV": 1.102, "highest_filled_state_shares": {"O": 0.95, "Si": 0.02, "Hf": 0.01, "Y": 0.02, "V": 0.0}, "lowest_empty_state_shares": {"O": 0.25, "Si": 0.01, "Hf": 0.01, "Y": 0.0, "V": 0.72}, "threshold_shift_V": 0.729, "largest_force_left_eV_per_angstrom": 0.101, "dopants": {"V": {"effective_coordination_number": 3.83, "oxygen_bond_angstrom": 1.733, "share_of_its_oxygens_on_Si": 0.18, "share_of_its_oxygens_on_Hf": 0.59}, "Y": {"effective_coordination_number": 4.68, "oxygen_bond_angstrom": 2.232, "share_of_its_oxygens_on_Si": 0.35, "share_of_its_oxygens_on_Hf": 0.53}}, "Si_O_Si_bridges": 43, "oxygens_on_one_Si": 10, "O_O_bonds": 0}, "structure_from_the_learned_potentials": {"cell_angstrom": [10.5, 10.5, 30.0], "elements": "O O O O O O Si Si O Si Si O Si Si O O O Si O O O O O Si O Si O O O O O O Si O O Si Si Si O Si O O O O Si O O O Si O O Si Si Si O Si O O O Si O Si O O O Si O O O Si O O O Hf O Hf O O Hf O O O O O Hf Hf O O O O O O Hf O Hf O O O O Hf O O O O O O Hf Hf Hf Hf O O Hf O O O Hf Hf O O O Hf O O O Hf Hf Hf O Hf O O O Hf Hf O O Hf O O O O O Hf Y Y V V O O V O O O O O O O O O O O Y Y V O O O", "tags": "010010110101110000001111100001100101110110010101000011100010001111111111211221122212122212112112111122211112121122222122212122222121121112112111111111111111111111111111", "positions_angstrom": [[6.141, 8.973, 7.557], [1.358, 5.532, 11.395], [9.391, 1.949, 9.317], [10.166, 5.298, 6.511], [0.766, 7.648, 10.063], [6.963, 2.756, 8.669], [8.361, 3.206, 9.424], [1.775, 9.095, 12.761], [1.742, 6.793, 5.739], [4.256, 8.702, 10.762], [8.683, 5.002, 7.117], [9.024, 0.538, 11.428], [7.501, 3.592, 13.998], [2.602, 8.091, 15.592], [5.403, 3.307, 6.712], [3.148, 7.397, 7.916], [1.824, 9.548, 8.24], [3.17, 6.574, 6.511], [3.683, 3.306, 8.689], [4.172, 9.455, 9.306], [5.247, 9.716, 11.531], [8.49, 2.415, 13.473], [9.43, 6.123, 11.461], [3.973, 3.153, 10.307], [4.714, 7.165, 10.526], [0.199, 6.823, 6.261], [8.494, 9.266, 6.833], [4.538, 7.1, 5.782], [6.724, 8.22, 5.262], [4.722, 1.73, 10.58], [1.398, 0.152, 12.616], [7.877, 6.436, 6.896], [0.592, 8.653, 8.827], [2.627, 3.236, 11.182], [10.077, 9.801, 9.31], [9.049, 0.419, 9.81], [0.394, 6.816, 11.4], [4.747, 2.039, 14.467], [7.638, 0.006, 9.071], [8.107, 5.22, 11.552], [5.213, 0.975, 15.53], [3.407, 5.007, 6.762], [8.854, 4.558, 8.69], [3.094, 5.055, 13.222], [5.357, 8.448, 6.2], [7.654, 4.924, 13.097], [4.016, 9.436, 6.542], [4.263, 1.216, 13.085], [8.147, 7.855, 6.051], [7.968, 3.675, 6.431], [6.979, 1.038, 6.724], [7.304, 10.127, 7.544], [5.21, 0.798, 11.816], [5.45, 5.762, 10.176], [6.698, 1.125, 12.292], [4.506, 4.257, 7.678], [0.11, 7.644, 7.663], [5.345, 5.358, 8.592], [1.572, 6.875, 15.842], [3.329, 9.028, 7.99], [9.567, 7.525, 5.283], [6.842, 2.643, 7.059], [8.23, 3.688, 10.954], [8.914, 7.65, 14.945], [4.061, 7.462, 15.43], [8.225, 0.974, 12.764], [4.863, 4.412, 10.857], [2.916, 8.689, 11.669], [6.962, 5.96, 10.686], [2.042, 4.35, 12.256], [2.258, 9.055, 14.344], [3.204, 4.198, 17.174], [10.36, 3.539, 24.736], [0.031, 3.908, 19.293], [9.557, 2.574, 17.66], [10.359, 10.229, 23.211], [5.109, 9.111, 22.924], [1.78, 10.069, 19.265], [1.693, 1.716, 13.869], [5.108, 6.389, 22.725], [5.11, 3.859, 22.915], [6.857, 3.54, 24.734], [0.497, 1.282, 15.254], [8.609, 9.114, 22.918], [5.257, 0.962, 20.509], [6.859, 4.978, 23.205], [10.361, 6.345, 24.676], [10.357, 1.096, 24.688], [4.75, 2.746, 19.65], [1.608, 9.109, 22.919], [1.857, 2.631, 19.372], [3.37, 5.27, 21.025], [1.608, 7.637, 24.308], [7.058, 3.07, 17.756], [7.084, 9.208, 18.715], [8.61, 3.864, 22.922], [10.394, 10.362, 21.063], [5.05, 5.324, 19.029], [7.359, 10.048, 16.91], [4.886, 6.765, 20.606], [5.116, 1.138, 22.727], [8.609, 6.392, 22.722], [3.356, 8.785, 24.738], [6.944, 10.329, 21.079], [1.562, 5.212, 19.144], [3.401, 0.415, 21.114], [3.27, 4.061, 19.018], [1.609, 2.39, 24.313], [8.618, 1.147, 20.694], [5.108, 7.638, 24.311], [8.179, 8.284, 12.275], [6.697, 7.622, 20.184], [10.361, 4.976, 23.205], [3.359, 6.342, 24.68], [1.613, 6.386, 22.722], [10.357, 8.786, 24.735], [3.359, 10.223, 23.21], [1.556, 1.09, 20.608], [6.858, 6.346, 24.679], [6.859, 8.787, 24.737], [8.61, 1.144, 22.727], [8.528, 6.422, 20.466], [1.611, 3.857, 22.918], [6.723, 5.288, 21.095], [3.36, 3.537, 24.735], [3.36, 4.975, 23.205], [8.608, 7.642, 24.307], [5.11, 2.392, 24.309], [3.361, 1.095, 24.68], [6.558, 3.919, 19.529], [1.605, 1.137, 22.73], [4.218, 7.525, 18.574], [3.162, 7.922, 20.692], [6.859, 10.229, 23.212], [10.35, 9.101, 19.269], [10.434, 5.161, 21.063], [10.348, 9.262, 17.22], [8.609, 2.391, 24.314], [10.221, 2.339, 20.575], [8.762, 10.438, 19.08], [6.863, 1.097, 24.687], [8.187, 3.93, 15.476], [3.312, 2.732, 14.782], [1.553, 6.557, 20.654], [3.382, 5.198, 15.279], [10.017, 7.137, 16.65], [8.488, 3.859, 17.169], [2.876, 8.615, 18.669], [5.5, 5.433, 16.12], [1.457, 7.656, 18.698], [8.026, 8.642, 13.816], [9.82, 5.047, 17.518], [10.316, 7.655, 20.758], [8.842, 7.691, 18.779], [5.94, 3.157, 14.175], [8.549, 10.444, 14.007], [2.868, 9.08, 16.956], [6.372, 8.671, 14.155], [1.022, 3.399, 13.117], [7.317, 5.53, 17.931], [8.58, 4.448, 19.652], [6.342, 7.849, 17.284], [5.44, 9.412, 15.884], [9.338, 0.451, 16.323], [5.836, 6.216, 17.498], [0.648, 7.912, 12.601], [7.006, 2.306, 20.615], [5.313, 10.166, 18.987]]}, "structure_after_r2SCAN": {"cell_angstrom": [10.5, 10.5, 30.0], "elements": "O O O O O O Si Si O Si Si O Si Si O O O Si O O O O O Si O Si O O O O O O Si O O Si Si Si O Si O O O O Si O O O Si O O Si Si Si O Si O O O Si O Si O O O Si O O O Si O O O Hf O Hf O O Hf O O O O O Hf Hf O O O O O O Hf O Hf O O O O Hf O O O O O O Hf Hf Hf Hf O O Hf O O O Hf Hf O O O Hf O O O Hf Hf Hf O Hf O O O Hf Hf O O Hf O O O O O Hf Y Y V V O O V O O O O O O O O O O O Y Y V O O O", "tags": "010010110101110000001111100001100101110110010101000011100010001111111111211221122212122212112112111122211112121122222122212122222121121112112111111111111111111111111111", "positions_angstrom": [[6.141, 8.973, 7.557], [1.338, 5.449, 11.32], [9.391, 1.949, 9.317], [10.166, 5.298, 6.511], [0.738, 7.63, 10.063], [6.963, 2.756, 8.669], [8.363, 3.202, 9.413], [1.803, 9.007, 12.727], [1.742, 6.793, 5.739], [4.278, 8.669, 10.737], [8.683, 5.002, 7.117], [9.054, 0.525, 11.413], [7.521, 3.522, 13.997], [2.711, 7.911, 15.466], [5.403, 3.307, 6.712], [3.148, 7.397, 7.916], [1.824, 9.548, 8.24], [3.17, 6.574, 6.511], [3.683, 3.306, 8.689], [4.172, 9.455, 9.306], [5.282, 9.669, 11.505], [8.52, 2.365, 13.462], [9.426, 6.058, 11.509], [3.991, 3.117, 10.292], [4.731, 7.137, 10.51], [0.199, 6.823, 6.261], [8.494, 9.266, 6.833], [4.538, 7.1, 5.782], [6.724, 8.22, 5.262], [4.772, 1.708, 10.562], [1.403, 0.055, 12.574], [7.877, 6.436, 6.896], [0.592, 8.653, 8.827], [2.633, 3.145, 11.157], [10.077, 9.801, 9.31], [9.054, 0.419, 9.794], [0.391, 6.75, 11.375], [4.772, 1.903, 14.457], [7.638, 0.006, 9.071], [8.094, 5.167, 11.56], [5.184, 0.799, 15.504], [3.407, 5.007, 6.762], [8.854, 4.558, 8.69], [3.086, 4.98, 13.141], [5.357, 8.448, 6.2], [7.605, 4.86, 13.098], [4.016, 9.436, 6.542], [4.288, 1.134, 13.051], [8.147, 7.855, 6.051], [7.968, 3.675, 6.431], [6.979, 1.038, 6.724], [7.304, 10.127, 7.544], [5.246, 0.75, 11.778], [5.456, 5.733, 10.175], [6.724, 1.07, 12.296], [4.506, 4.257, 7.678], [0.11, 7.644, 7.663], [5.345, 5.358, 8.592], [1.694, 6.685, 15.714], [3.329, 9.028, 7.99], [9.567, 7.525, 5.283], [6.842, 2.643, 7.059], [8.216, 3.648, 10.953], [9.002, 7.571, 14.812], [4.174, 7.313, 15.262], [8.255, 0.934, 12.744], [4.857, 4.385, 10.858], [2.944, 8.627, 11.642], [6.964, 5.926, 10.7], [2.017, 4.273, 12.196], [2.317, 8.952, 14.304], [3.414, 3.992, 17.05], [10.534, 3.215, 24.585], [0.22, 3.579, 19.123], [9.71, 2.352, 17.525], [10.532, 9.905, 23.059], [5.282, 8.787, 22.772], [1.938, 9.749, 19.147], [1.738, 1.639, 13.784], [5.281, 6.065, 22.573], [5.283, 3.535, 22.763], [7.03, 3.216, 24.582], [0.572, 1.163, 15.183], [8.782, 8.79, 22.766], [5.406, 0.631, 20.355], [7.032, 4.654, 23.053], [10.534, 6.021, 24.524], [10.53, 0.772, 24.536], [4.915, 2.403, 19.496], [1.781, 8.785, 22.768], [2.026, 2.301, 19.203], [3.539, 4.948, 20.895], [1.781, 7.313, 24.156], [7.192, 2.827, 17.609], [7.259, 8.947, 18.619], [8.783, 3.54, 22.77], [10.553, 10.048, 20.924], [5.22, 4.997, 18.926], [7.467, 9.852, 16.842], [5.05, 6.436, 20.473], [5.29, 0.814, 22.575], [8.782, 6.068, 22.57], [3.529, 8.461, 24.586], [7.128, 9.993, 20.891], [1.745, 4.891, 19.012], [3.564, 0.096, 20.979], [3.447, 3.744, 18.871], [1.782, 2.066, 24.161], [8.801, 0.857, 20.546], [5.281, 7.314, 24.159], [8.25, 8.306, 12.166], [6.844, 7.294, 20.047], [10.534, 4.652, 23.053], [3.532, 6.019, 24.528], [1.786, 6.062, 22.57], [10.53, 8.462, 24.583], [3.532, 9.899, 23.058], [1.724, 0.771, 20.451], [7.031, 6.022, 24.527], [7.032, 8.463, 24.585], [8.783, 0.82, 22.575], [8.683, 6.093, 20.267], [1.784, 3.533, 22.766], [6.919, 4.962, 20.954], [3.533, 3.213, 24.583], [3.533, 4.651, 23.053], [8.781, 7.318, 24.155], [5.284, 2.068, 24.157], [3.534, 0.771, 24.528], [6.702, 3.58, 19.406], [1.778, 0.813, 22.578], [4.378, 7.151, 18.392], [3.338, 7.611, 20.536], [7.032, 9.906, 23.06], [10.52, 8.804, 19.118], [10.588, 4.839, 20.902], [10.508, 8.985, 17.086], [8.782, 2.067, 24.162], [10.402, 2.026, 20.429], [8.965, 10.181, 18.917], [7.036, 0.773, 24.535], [8.283, 3.894, 15.436], [3.344, 2.632, 14.727], [1.706, 6.233, 20.503], [3.527, 5.043, 15.162], [10.11, 6.903, 16.448], [8.632, 3.679, 17.111], [3.063, 8.286, 18.564], [5.663, 5.3, 16.018], [1.637, 7.346, 18.556], [8.083, 8.582, 13.721], [9.997, 4.843, 17.432], [10.475, 7.325, 20.587], [8.969, 7.443, 18.644], [5.98, 3.031, 14.229], [8.583, 10.377, 13.969], [3.028, 8.824, 16.883], [6.435, 8.587, 14.071], [1.011, 3.322, 13.076], [7.481, 5.308, 17.87], [8.747, 4.077, 19.467], [6.503, 7.628, 17.178], [5.523, 9.244, 15.851], [9.472, 0.225, 16.243], [5.981, 6.006, 17.43], [0.69, 7.81, 12.597], [7.16, 1.971, 20.484], [5.407, 9.807, 18.862]]}, "run_times": ["melt and quench of 2 cells with the learned potential PET-MAD, 64 runs (168 atoms): 2,280 to 5,525 s each on 4 vCPUs (AMD EPYC, Intel Xeon).", "r²SCAN relaxation, 128 runs (168 atoms): 89 to 735 s each on 16 vCPUs (AMD EPYC, Intel Xeon).", "HSE06 single point, 4 runs (168 atoms): 454 to 712 s each on 16 vCPUs (AMD EPYC)."]}